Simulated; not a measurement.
{"formula": "GaAl2CrS6", "space_group": "C2/c", "property": "magnetocrystalline anisotropy and orbital moments", "method": {"name": "r²SCAN with spin–orbit coupling, in the projected form, by second variation", "program": "dft", "known_error": "On insulators with first-row d³ or high-spin d⁵ ions in our tests, it missed the measured anisotropy by up to 0.35 meV per magnetic atom. On eight of those in the DFT code, second variation missed by up to 0.13 meV, which was half of that crystal's measured value, and gave the wrong sign for one with a tiny anisotropy. r²SCAN has no unique form for spins that can tilt. On 60 random magnets with small cells, in the DFT code but with older PAW data and coarser k-meshes, the spin–orbit part in its multicollinear form, which we trust less, differed from the projected form's by a median of 21%, and had the other sign for 6. In the projected form, second variation came within 10% of self-consistent runs for 56 of the 58 of those that had both."}, "notes": ["These values belong to the calculated collinear order, which may well not be the real one, and another order would have others.", "The anisotropy is for 0 K, and includes the dipolar energy. We haven't tested the orbital moments against measurements.", "An element's sites are numbered as they come in the structure.", "The remaining notes are on the crystal's structure and ground state.", "r²SCAN can choose the wrong magnetic order, or give one to a crystal that really has none."], "caution": "Some of these results are doubtful; see the notes after them.", "structure": {"cell": {"a": 11.689, "b": 10.721, "c": 6.199, "beta": 100.99}, "sites": [["Ga", "4e", 0, 0.2355, 0.25], ["Al", "8f", 0.1871, 0.0927, 0.7997], ["Cr", "4e", 0, 0.5885, 0.25], ["S", "8f", 0.1106, 0.4149, 0.1216], ["S", "8f", 0.1201, 0.2632, 0.6064], ["S", "8f", 0.1309, 0.0853, 0.124]], "relaxed_in": "r²SCAN", "starting_structure": "a calculated one from the Alexandria database"}, "values": {"anisotropy_constant_MJ_per_m3": 0.015, "anisotropy_energy_meV_per_magnetic_atom": 0.018, "easy_axis": "[−0.27 0 1]", "hard_axis": "[0.84 0 1]", "direction_is_clear_of_the_known_error": false, "spin_magnetisation_T": 0.18, "orbital_moments_μB": {"spins along [−0.27 0 1]": {"Cr": -0.017}, "spins along b": {"Cr": -0.018}}}, "ground_state": {"method": "r²SCAN", "program": "dft", "energy_above_hull_meV_per_atom": 82, "magnetic_order": "ferromagnetic", "kind_of_order_is_decided_in_this_method": false}, "notes_on_the_results": {"notes": ["Spin–orbit coupling is added to the collinear state by second variation. In r²SCAN the spin moments within atomic spheres are Cr 2.74, S1 −0.04 μB. Without spin–orbit coupling, and on a rough k-mesh, the gap is about 1.6 eV.", "The easiest direction comes out as [−0.27 0 1]. Spins along b cost 0.0176 meV per magnetic atom more, and along [0.84 0 1], the hardest, 0.0413. The barrier between the first two is K = 0.0148 MJ/m³, to within about 0.0001 from the k-points and their smearing. K is less than semilocal functionals usually miss by in an insulator, so which direction is easier isn't settled.", "In meV per magnetic atom, the energy along b less that along [−0.27 0 1] is made of +0.0048 from spin–orbit coupling in second variation and +0.0128 from the dipolar fields between the atoms (without a sample's shape). Half the change in each element's spin–orbit energy is Ga +0.0008, Al −0.0001, Cr +0.0070, S −0.0029. That splits what two elements cause together equally between them, and would add up to the first part if second order were exact.", "Orbital moments are means over a site's atoms, projected on orthogonalised (Löwdin) atomic orbitals, in second variation, and positive where parallel to the atom's spin.", "The anisotropy field 2|K|/M would be 0.203 T and the hardness 0.74, but no field, magnetic hardness or energy product is given as a value, since K's sign isn't settled.", "The dipolar part is summed over the spin density of the run without spin–orbit coupling. It leaves out each atom's field on itself, taking an atom to be all the points that lie nearest to it. With touching spheres as the atoms, it would be +0.0122 meV per magnetic atom, in place of +0.0128.", "In its projected form, r²SCAN sees the spin density only along the direction that is being tested, so a tilt of the spins away from that direction has no exchange field.", "The finest k-mesh has 288 points, with a smearing of 0.05 eV. The directions are compared by their free energies at that smearing. The PAW data and the cutoff, of 528 eV, are the defaults of the DFT code.", "The remaining notes are on the crystal's structure and ground state.", "The magnetic order is undecided, since the lowest states are too close to rank with confidence.", "Without a U, the gap in r²SCAN of a compound with moments on an open d shell can be several times too narrow."]}, "run_times": {"this_property": ["r²SCAN single point (20 atoms, 36 k-points, spin-polarised): 27 s on 4 vCPUs (Intel Xeon).", "NumPy and SciPy, dipolar sum over the spin density: 23 s on 4 vCPUs (Intel Xeon).", "r²SCAN single point with force-theorem magnetic anisotropy, continued from the converged state (20 atoms, 36 k-points, 288-point k-mesh for the non-self-consistent bands, spin-polarised): 3.1 min on 4 vCPUs (Intel Xeon).", "Together these used 16 vCPU-minutes."]}}